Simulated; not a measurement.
{"formula": "YWN3", "space_group": "P2_1/m", "property": "point defect", "of": {"defect": "O on N's site", "site": ["N", "2e", 0.0728, 0.25, 0.6539]}, "method": {"name": "HSE06 supercell at one k-point, with the atoms held where r²SCAN left them after a search in PBEsol, and corrected for its size", "program": "VASP 6.6.1, with our DFT code for the band gap and the permittivities, and pydefect 0.10.1 for the correction"}, "notes": ["VASP then ran HSE06 on three of the defect's structures and on the perfect cell, with the atoms held. Those are the states that were stable in r²SCAN or might become so, and the hybrid hasn't tested any other charge. The valence-band top is the perfect cell's highest level, moved by r²SCAN's step from its k-point to the true top, and the gap of 2.4 eV is HSE06's by our DFT code. These values leave out spin–orbit coupling, which hardly changes the ground state's gap.", "Only the nearest neighbours are listed, so longer bonds may be left out.", "The remaining notes are on the crystal's structure and ground state.", "The gap in r²SCAN is typically 20 to 30% too narrow, by our tests."], "caution": "Some of these results are doubtful; see the notes after them.", "structure": {"cell": {"a": 5.714, "b": 3.633, "c": 7.924, "beta": 108.28}, "sites": [["Y", "2e", 0.2015, 0.25, 0.3998], ["W", "2e", 0.3847, 0.25, 0.8197], ["N", "2e", 0.0728, 0.25, 0.6539], ["N", "2e", 0.5612, 0.25, 0.6637], ["N", "2e", 0.6324, 0.25, 0.0904]], "relaxed_in": "r²SCAN", "starting_structure": "a calculated one from the Materials Project"}, "values": {"host_band_gap_eV": 2.39, "stable_charges": [1, 0], "further_charges_may_be_stable": true, "transition_levels": [{"charges": "+1/0", "above_valence_band_eV": 2.21, "below_conduction_band_eV": 0.18}]}, "ground_state": {"method": "r²SCAN", "program": "our DFT code", "energy_above_hull_meV_per_atom": 36, "magnetic_order": "none"}, "notes_on_the_results": {"notes": ["Charges from +1 to −1 were calculated, in a supercell of 80 atoms whose images lie 10.9 Å apart. There, at one mean-value k-point, away from Γ, VASP relaxed eleven defect structures with PBEsol, and then, with r²SCAN, the best at each charge that the defect held. A relaxation stops, often at its first step in the second functional, once it is predicted to gain under 4 meV more in the first or 8 meV in the second, and that gain is counted. One that runs out of steps may have up to 50 meV left. The size correction (after Kumagai and Oba) uses a static permittivity of 13 to 24 by axis. Of three sites it is on the one that is lowest at a charge of +1, by 0.18 and 0.55 eV in PBEsol. Its other charges were started only there, and on another site its levels may differ.", "As the Fermi level rises through the gap, the defect's charge goes from +1 to 0. (+1/0) lies 2.21 eV above the valence-band top and 0.18 eV below the conduction-band bottom. No negative state was found to be stable in the gap (but no starting structure put a second electron into the first one's distortion).", "Counting from the valence-band top, the study from r²SCAN's energies, in the same gap, has (+1/0) at 2.17 eV. That study's energy at a charge of 0 isn't plain r²SCAN's, whose self-interaction tends to spread a carrier. The trapped electron's energy is taken from its orbital, as calculated in the same structure without that carrier.", "At a charge of +1, it has 1 W at 1.99 Å and 3 Y at 2.31 to 2.36 Å, where N had 1 W at 1.85 Å and 3 Y at 2.35 Å. At a charge of 0, with one unpaired electron and 67% of the atoms' spin on one W, it has 1 W at 2.03 Å and 3 Y at 2.31 Å, where N had 1 W at 1.85 Å and 3 Y at 2.35 Å.", "At a charge of −1 the extra electrons spread widely from each of the search's usual starting structures that settled in PBEsol, whose conduction band lies too low. So three distorted starting structures were relaxed again at a k-point where that band lies 0.18 eV higher. None gave a settled structure with those electrons localised in the gap. A DX centre isn't ruled out.", "The remaining notes are on the crystal's structure and ground state.", "The crystal lies 36 meV per atom above another structure of this formula, one from our own calculations in space group Pnma."], "on_the_method": {"known_error": "Twenty donors' levels were 0.13 eV from measured ones on average, but the eight deeper than 0.1 eV were 0.3 off and the worst 1.2."}}, "run_times": {"this_property": ["Our DFT code, r²SCAN single point (10 atoms, 60 k-points): 7 s on 4 vCPUs (AMD EPYC).", "Our DFT code, HSE06 single point with band energies (10 atoms, 60 k-points, bands at 1 k-point): 62 s on 16 vCPUs (AMD EPYC).", "Our DFT code, r²SCAN single point with band energies (10 atoms, 120 k-points, bands at 4 k-points): 9 s on 4 vCPUs (AMD EPYC).", "Our DFT code, r²SCAN DFPT Γ-point phonons, permittivity and Born charges with their ground state (10 atoms, 96 k-points, further k-points of its own for the field's response): 36 s on 16 vCPUs (AMD EPYC).", "pydefect, finite-size charge corrections, 17 runs: 3 to 6 s each on 4 vCPUs, summing to 58 s.", "Its runs, timed or not, include those on the perfect crystal, and the semilocal search for the defect's structures."]}}